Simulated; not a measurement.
{"formula": "Sc6Co5Rh", "space_group": "Cmmm", "property": "plasma frequency and Fermi velocity", "method": {"name": "r²SCAN", "program": "The DFT code and BoltzTraP2 26.3.1", "known_error": "In our tests on 28 metals, its plasma frequencies missed the measured ones by 13% in the median and were mostly too high, most of all in the magnets Fe and FeSn, at 1.7 and 2.6 times the measured."}, "notes": ["BoltzTraP2 interpolated the bands from 192 irreducible k-points. The sums over the Fermi surface are at 300 K, without spin–orbit coupling. The plasma frequency is Drude's, unscreened. All electrons are taken to have one mean free path λ, which isn't calculated. Correlations that make electrons heavier are left out.", "These are the figures of the magnetic order that is given, and can change much with that order.", "The remaining notes are on the crystal's structure and ground state.", "r²SCAN puts the magnetic metals Cr, Fe and Co too low in energy beside many of their compounds, so one that has been made can seem unstable, most of all where that element is among its competing phases.", "r²SCAN can give a metal moments that are too large, or that the real one lacks, and can choose the wrong order."], "caution": "The crystal's structure or ground state is in some doubt; see the notes after the results.", "structure": {"cell": {"a": 4.483, "b": 13.445, "c": 6.249}, "sites": [["Sc", "4k", 0, 0, 0.2466], ["Sc", "8n", 0, 0.3322, 0.2485], ["Co", "2b", 0.5, 0, 0], ["Co", "4i", 0, 0.1661, 0], ["Co", "4j", 0, 0.1666, 0.5], ["Rh", "2c", 0.5, 0, 0.5]], "relaxed_in": "r²SCAN", "starting_structure": "a calculated one from the Alexandria database"}, "values": {"plasma_frequency_eV": 3.23, "rms_fermi_velocity_1e5_m_per_s": 4.92, "resistivity_times_mean_free_path_1e-16_ohm_m2": 24.2, "lowest_plasma_frequency_eV": 3.19, "highest_plasma_frequency_eV": 3.26, "resistivity_times_mean_free_path_along_best_axis_1e-16_ohm_m2": 23.4, "resistivity_times_mean_free_path_along_worst_axis_1e-16_ohm_m2": 24.9, "spin_polarisation_of_current_percent": 1}, "ground_state": {"method": "r²SCAN", "program": "dft", "energy_above_hull_meV_per_atom": 4, "magnetic_order": "ferrimagnetic", "kind_of_order_is_decided_in_this_method": false}, "notes_on_the_results": {"notes": ["The plasma frequency is 3.26 eV along a, 3.24 along b and 3.19 along c, with a root mean square of 3.23.", "The resistivity times λ is 23.4 × 10⁻¹⁶ Ω m² along a, 24.4 along c and 24.9 along b, with a harmonic mean of 24.2.", "The mean plasma frequency is 2.30 eV for the majority spin and 2.28 eV for the minority spin, which add in squares. In these sums the two spins have 0.14 and 0.12 states per eV and atom, with root-mean-square velocities of 4.72 and 5.14 × 10⁵ m/s. With one relaxation time, the current's spin polarisation is 1%, in favour of the majority spin.", "The remaining notes are on the crystal's structure and ground state.", "The magnetic order is undecided, since the lowest states are too close to rank with confidence."]}, "run_times": {"this_property": ["r²SCAN single point with band energies, 3 runs (12 atoms, 576 k-points, spin-polarised): from 35 s (bands at 83 k-points) to 51 s (bands at 320 k-points) on 16 vCPUs (AMD EPYC), summing to 2.1 min.", "BoltzTraP2, band interpolation and Boltzmann transport, 2 runs (12 atoms, 11 bands): 4 s (83 irreducible k-points) and 4 s (192 irreducible k-points) on 4 vCPUs (AMD EPYC).", "Together these used 34 vCPU-minutes."]}}